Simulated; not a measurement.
{"formula": "BaCu3F9", "space_group": "Amm2", "property": "band gap", "method": {"name": "HSE06, without phonons or spin–orbit coupling", "program": "dft", "known_error": "In our tests on 44 magnetic insulators of 3d metals, HSE06 missed the measured gap, mostly an edge of absorption, by 0.7 eV on average, and was usually too wide."}, "notes": ["Whether the gap is direct is judged in the zone of the magnetic cell, which is twice as large as the crystal's primitive cell and folds its bands.", "HSE06 can hold up moments and open a false gap in a compound of more than divalent copper that is really a metal.", "The remaining notes are on the crystal's structure and ground state.", "r²SCAN can choose the wrong magnetic order, or give one to a crystal that really has none."], "caution": "The crystal's structure or ground state is in some doubt; see the notes after the results.", "structure": {"cell": {"a": 3.815, "b": 13.177, "c": 7.104}, "sites": [["Ba", "2a", 0, 0, 0], ["Cu", "2b", 0.5, 0, 0.4287], ["Cu", "4e", 0.5, 0.2481, 0.6727], ["F", "2a", 0, 0, 0.4033], ["F", "4d", 0, 0.2422, 0.1737], ["F", "4e", 0.5, 0.0917, 0.2058], ["F", "4e", 0.5, 0.0978, 0.6214], ["F", "4e", 0.5, 0.198, 0.9224]], "relaxed_in": "r²SCAN", "starting_structure": "a calculated one from the Alexandria database"}, "values": {"band_gap_eV": 1.09, "gap_type": "indirect", "least_direct_gap_eV": 1.17}, "ground_state": {"method": "r²SCAN", "program": "dft", "energy_above_hull_meV_per_atom": 99, "band_gap_eV": 0.4, "magnetic_order": "antiferromagnetic"}, "notes_on_the_results": {"notes": ["The remaining notes are on the crystal's structure and ground state.", "The crystal's relaxation began in space group P6/mmm with 13 atoms in the primitive cell, and didn't keep that symmetry.", "Against the structure on which the magnetic orders were first compared, the lowest one's relaxation strains the crystal by up to 5.3% and shifts atoms by up to 0.54 Å."]}, "run_times": {"this_property": ["HSE06 single point with band energies (26 atoms, 3×3×3 k-mesh, bands at 9 k-points, spin-polarised): 1.9 min on 16 vCPUs (AMD EPYC)."]}}